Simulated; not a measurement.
{"formula": "PNF2", "space_group": "Cmc2_1", "property": "point defect", "of": {"defect": "N vacancy"}, "method": {"name": "DD-RSH-CAM supercell at one k-point, with the atoms held where r²SCAN+rVV10 left them after a search in PBEsol, and corrected for its size", "program": "VASP 6.6.1, with our DFT code for the band gap and the permittivities, and pydefect 0.10.1 for the correction", "known_error": "Seven anion vacancies' levels were 0.2 eV from measured ones on average."}, "notes": ["Charges from +3 to −1 were calculated, in a supercell of 64 atoms whose images lie 9.8 Å apart. There, at one mean-value k-point, away from Γ, VASP relaxed 13 defect structures with PBEsol, and then, with r²SCAN+rVV10, the best at each charge that the defect held. A relaxation stops, often at its first step in the second functional, once it is predicted to gain under 4 meV more in the first or 8 meV in the second, and that gain is counted. One that runs out of steps may have up to 50 meV left. The size correction (after Kumagai and Oba) uses a static permittivity of 2.6 to 4.9 by axis.", "VASP then ran DD-RSH-CAM on four of the defect's structures and on the perfect cell, with the atoms held. Those are the states that were stable in r²SCAN or might become so, and the hybrid hasn't tested any other charge. The valence-band top is the perfect cell's highest level, moved by r²SCAN's step from its k-point to the true top, and the gap of 10.6 eV is DD-RSH-CAM's by our DFT code. DD-RSH-CAM's share of exact exchange falls from 100% at short range to 44% at long range, which is the inverse of the crystal's electronic permittivity, and is half way between at 0.3 Å.", "In our tests on seven alkali halides, DD-RSH-CAM's gap was within 0.45 eV of the measured one in five, and 0.8 and 1.3 eV too wide in the two fluorides. So this gap may be too wide, and levels may lie nearer one edge or both than is given.", "The remaining notes are on the crystal's structure and ground state.", "The gap of a halide in r²SCAN+rVV10 is typically 25 to 35% too narrow, by our tests."], "caution": "Some of these results are doubtful; see the notes after them.", "structure": {"cell": {"a": 8.373, "b": 5.143, "c": 4.907}, "sites": [["P", "4a", 0, 0.144, 0], ["N", "4a", 0, 0.0999, 0.3135], ["F", "8b", 0.1399, 0.3279, 0.9304]], "relaxed_in": "r²SCAN+rVV10", "starting_structure": "a calculated one from the Materials Project"}, "values": {"host_band_gap_eV": 10.64, "stable_charges": null, "transition_levels": [{"charges": "+1/0", "above_valence_band_eV": 5.37, "below_conduction_band_eV": 5.27}, {"charges": "0/-1", "above_valence_band_eV": 5.78, "below_conduction_band_eV": 4.86}]}, "ground_state": {"method": "r²SCAN+rVV10", "program": "our DFT code", "energy_above_hull_meV_per_atom": 0, "magnetic_order": "none"}, "notes_on_the_results": {"notes": ["The study in r²SCAN has these doubts. A separate search, for the crystal's doping limits, found this defect lower, with a formation energy at the valence-band top of 13.30 eV at a charge of −2 and 20.52 eV at −3. So which charges are stable isn't settled, nor is any level or energy that this undercuts. With the Fermi level at the conduction-band bottom, F on N's site and a distant vacancy of F together cost 2.3 eV less, so there this vacancy may turn into such a pair. The hybrid ran only on its structures, so a level beside a charge of −2 and −3 isn't settled here either.", "As the Fermi level rises through the gap, the defect's charge seems to go from +1 to 0, then −1. (+1/0) lies 5.37 eV above the valence-band top and 5.27 eV below the conduction-band bottom. (0/−1) lies 5.78 eV above the valence-band top and 4.86 eV below the conduction-band bottom.", "Counting from the valence-band top, the study from r²SCAN+rVV10's energies, in HSE06's gap of 7.7 eV, has (+1/0) at 3.21 eV; (0/−1) at 3.88 eV. That puts (+1/0) 4.45 eV and (0/−1) 3.78 eV below HSE06's conduction-band bottom.", "At a charge of +1, its 2 nearest P (at first 1.55 Å away) move about 0.2 Å inwards. At a charge of 0, with one unpaired electron and 65% of the atoms' spin on two P, its 2 nearest P (at first 1.55 Å away) move about 0.15 Å inwards. At a charge of −1, its 2 nearest P (at first 1.55 Å away) move about 0.05 Å outwards.", "At a charge of +3, DD-RSH-CAM leaves a force of 1.3 eV/Å, net of any in the perfect cell, on an atom of a localised state that misses being stable by 0.07 eV, so that state might gain up to some tenths of an eV by relaxing."]}, "run_times": {"this_property": ["Our DFT code, r²SCAN DFPT permittivity and Born charges with their ground state (8 atoms, 96 k-points, further k-points of its own for the field's response): 9 s on 4 vCPUs (AMD EPYC).", "Our DFT code, RPA@r²SCAN dielectric matrix at one q-point with its ground state (8 atoms, 6 k-points, 948 empty bands, 150 eV screening cutoff): 9 s on 16 vCPUs (AMD EPYC).", "Our DFT code, DD-RSH-CAM single point (8 atoms, 64 k-points): 11 s on 16 vCPUs (AMD EPYC 9R45).", "Our DFT code, DD-RSH-CAM's screened stand-in single point with band energies (8 atoms, 64 k-points, bands at 2 k-points): 26 s on 16 vCPUs (AMD EPYC).", "Our DFT code, r²SCAN single point, 2 runs (8 atoms): 6 s (96 k-points) and 10 s (392 k-points) on 4 vCPUs (AMD EPYC).", "Our DFT code, r²SCAN single point with band energies, 2 runs (8 atoms, 96 k-points): 6 s (bands at 12 k-points) and 12 s (bands at 113 k-points) on 4 vCPUs (AMD EPYC).", "Our DFT code, HSE06 single point with band energies (8 atoms, 64 k-points, bands at 3 k-points): 26 s on 16 vCPUs (AMD EPYC).", "Our DFT code, r²SCAN single point with band energies (8 atoms, 180 k-points, bands at 4 k-points): 5 s on 4 vCPUs (AMD EPYC).", "Our DFT code, r²SCAN DFPT Γ-point phonons, permittivity and Born charges with their ground state (8 atoms, 96 k-points, further k-points of its own for the field's response): 13 s on 16 vCPUs (AMD EPYC).", "pydefect, finite-size charge corrections, 16 runs: 2 to 3 s each on 4 vCPUs, summing to 42 s.", "Its runs, timed or not, include those on the perfect crystal, and the semilocal search for the defect's structures."]}}